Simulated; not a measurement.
{"formula": "CsMnBr2Cl", "space_group": "P4/mmm", "property": "orbital make-up of the electronic states", "method": {"name": "r²SCAN+U+rVV10 (U = 1.7 eV on Mn), with Löwdin's projections of the states", "program": "our DFT code", "known_error": "In our tests on eleven compounds of Cr to Ni, VASP's U, which acts on other orbitals than our DFT code's, gave the d states 1 to 9 points more of the valence edge, in one made the lowest empty state another band's, and moved the d states' centre up by up to 0.4 eV and the anion's p down by up to 0.6 in the five where those were compared, while another choice of orbitals often changes a share by 10 to 60% of itself."}, "notes": ["Our DFT code projects the states on free atoms' orbitals, made orthogonal by Löwdin's method, and our own script averages over energy, so counts and shares are approximate.", "A shell's centre is the mean energy of the middle 80% of its filled states, over all its element's atoms, and its marks are the means around their 10% and 90% points. Its count includes its share of the bonds, so a formally empty shell has one too.", "Energies are from the valence-band top, and states are counted down to −12 eV, or −17 for Cs 5p, Br 4p and Cl 3p. A shell may have gaps between its marks, so its centre is a mean and needn't be a level. Weight in a distant band can pull a mark far out, and the centre too.", "The U lowers the filled states of the shell that it acts on and raises the empty ones, so these figures depend on its size.", "The shares of the highest filled and the lowest empty state are means over any states that are degenerate with them. Those within 0.3 eV can differ, since a flatter band nearby can outweigh that state.", "The empty d shell of Cs isn't projected on, so the other atoms' shares take in part of that weight.", "These states are calculated without spin–orbit coupling, which would split Br 4p and Cs 5p.", "The remaining notes are on the crystal's structure and ground state.", "In our tests on five chlorides and bromides, the gap in r²SCAN with a U was up to 1.5 eV too narrow.", "r²SCAN+U+rVV10 can choose the wrong magnetic order, or give one to a crystal that really has none."], "caution": "Some of these results are doubtful; see the notes after them.", "structure": {"cell": {"a": 5.397, "c": 5.072}, "sites": [["Cs", "1a", 0, 0, 0], ["Mn", "1d", 0.5, 0.5, 0.5], ["Br", "2e", 0, 0.5, 0.5], ["Cl", "1c", 0.5, 0.5, 0]], "relaxed_in": "r²SCAN+U+rVV10 (U = 1.7 eV on Mn)", "starting_structure": "a calculated one from the Alexandria database"}, "values": {"filled_shells": {"Cs 5p": {"electrons_per_atom": 6.0, "centre_eV": -6.33, "lower_mark_eV": -6.4, "upper_mark_eV": -6.1}, "Mn 3d": {"electrons_per_atom": 5.2, "centre_eV": -2.82, "lower_mark_eV": -3.8, "upper_mark_eV": -0.7}, "Br 4p": {"electrons_per_atom": 5.7, "centre_eV": -1.29, "lower_mark_eV": -3.4, "upper_mark_eV": -0.3}, "Cl 3p": {"electrons_per_atom": 5.7, "centre_eV": -1.81, "lower_mark_eV": -3.7, "upper_mark_eV": -0.5}}, "shares_within_0.3_eV_of_the_valence_band_top_percent": {"Br 4p": 65, "Cl 3p": 17, "Mn 3d": 16, "the rest": 2}, "shares_within_0.3_eV_of_the_conduction_band_bottom_percent": {"Mn 3d": 10, "Br 4p": 2, "Cl 3p": 1, "the rest": 86}, "shares_of_the_highest_filled_state_percent": {"Br 4p": 77, "Mn 3d": 16, "Cl 3p": 6, "the rest": 1}, "shares_of_the_lowest_empty_state_percent": {"Cl 3p": 1, "the rest": 99}}, "ground_state": {"method": "r²SCAN+U+rVV10", "program": "our DFT code", "energy_above_hull_meV_per_atom": 23, "magnetic_order": "antiferromagnetic"}, "notes_on_the_results": {"notes": ["The highest energy at which Cs 5p holds most of the states is −6.21 eV, and the next band begins 1.50 eV above that.", "The rest of the states lies in shells that aren't named, such as most elements' outer s, or in no orbital, as between the atoms. At the conduction-band bottom it is so large that the named shells are a poor description. Most metals' empty p shells aren't projected on, so their neighbours' counts and shares take in part of that weight."]}, "run_times": {"this_property": ["Our DFT code, r²SCAN+U+rVV10 single point with density of states (10 atoms, 5×5×5 k-mesh, 11×11×11 k-mesh for the density of states, spin-polarised): 64 s on 16 vCPUs (Intel Xeon)."]}}